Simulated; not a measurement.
{"formula": "Au8Zn3In2", "space_group": "Cmmm", "property": "optical response and colour of a metal", "method": {"name": "r²SCAN", "program": "dft", "known_error": "In our tests on 21 metals, its reflectance near 633 nm missed the measured one by 4 percentage points in the median, but by 19 to 28 in copper, TiN and AuAl₂, and in an earlier test by 38 in VN."}, "notes": ["The spectrum is that of independent particles, without local fields or spin–orbit coupling. The free electrons' damping isn't calculated, but taken as 0.1 eV. The transitions between bands are smeared by 0.1 eV, and their lifetimes, which would smooth peaks and dips, are left out.", "A reflectance is a flat surface's at normal incidence, and the colour is that of its mirror reflection in daylight. They and ε are means over polarisations. The film is free-standing and has that mean ε, and the sunlight is AM1.5G. The sphere is far smaller than the wavelength, and a value for a range is a mean over photon energy.", "r²SCAN puts the filled d bands of Au too high, so any transitions from them begin too low, in a true metal by some tenths of an eV.", "The lowest plasmon is taken as the first energy at which ε₁ rises through zero with an ε₂ under 2, or under 5 if that zero is sharp."], "structure": {"cell": {"a": 7.913, "b": 15.456, "c": 4.077}, "sites": [["Au", "4i", 0, 0.1214, 0], ["Au", "4i", 0, 0.3806, 0], ["Au", "8q", 0.2434, 0.1133, 0.5], ["Zn", "2c", 0.5, 0, 0.5], ["Zn", "4g", 0.2351, 0, 0], ["In", "4j", 0, 0.2516, 0.5]], "relaxed_in": "r²SCAN", "starting_structure": "a calculated one from the Alexandria database"}, "values": {"unscreened_plasma_energy_of_free_electrons_eV": 7.18, "least_unscreened_plasma_energy_over_polarisations_eV": 7.05, "polarisation_of_plasmon_and_onset": "none, as they are those of the mean ε", "lowest_plasmon_eV": null, "interband_onset_eV": null, "reflectance_percent": {"450 nm": 71, "550 nm": 74, "633 nm": 77, "650 nm": 79}, "permittivity_at_633_nm": {"ε1": -16, "ε2": 11}, "interband_ε2": {"0.5 eV": 114, "0.75 eV": 57, "1 eV": 28, "1.25 eV": 16, "1.5 eV": 12, "2 eV": 11, "3 eV": 5.8, "5 eV": 3.9}, "plasmonic_quality_−ε1/ε2_at_633_nm": 1.5, "colour_CIELAB": {"L*": 89, "a*": 0, "b*": 3, "C*": 3}, "sunlight_absorbed_by_an_opaque_piece_percent": 18, "daylight_through_a_10_nm_film_percent": 30, "width_of_hyperbolic_range_eV": 0.0, "absorption_of_a_small_sphere_in_water_um2_per_um3": {"400 to 700 nm": 18, "700 to 1350 nm": 1.7}, "mean_interband_ε2_from_800_to_2500_nm": 38}, "ground_state": {"method": "r²SCAN", "program": "dft", "energy_above_hull_meV_per_atom": 60, "magnetic_order": "none"}, "notes_on_the_results": {"notes": ["The free electrons' plasma energy is 7.18 eV (7.0 along a, 7.1 along b and 7.4 along c). The mean ε₁ first rises through zero at 8.87 eV, but with an ε₂ of 2.2 that is too damped to count as a plasmon. With such a loss a zero counts only if its width is under a fifth of its energy, and this one's width is more than that energy. The mean ε has no plasmon up to 22 eV.", "The mean ε₂ of the transitions between bands is already over 1 at 0.3 eV, the lowest energy that is looked at, so no onset is given.", "At 633 nm, depending on the polarisation, it reflects 75% along a, 79% along b and 78% along c, a contrast of 5 points by the unrounded values.", "The absorption of a small sphere of it in water has no strong, clear peak between 0.5 and 5 eV, but rises to 106 μm² per μm³ by 5 eV. The sphere's plasmon needs ε₁ near −3.5 and a small ε₂.", "From 5.73 eV to 5.82 eV, ε₁ is negative for one polarisation and positive for another. But to count as hyperbolic it has to be larger in size than ε₂ in both, and no such range is 0.05 eV wide. Within that stretch it comes nearest at 5.76 eV, where ε is −0.90 + 3.4i along a, 0.04 + 3.8i along b and −1.3 + 3.5i along c."]}, "run_times": {"this_property": ["r²SCAN single point with independent-particle optics (13 atoms, 224 k-points, 112-point k-mesh for the optics, 184 bands, k·p interpolation between the k-points): 2.8 min on 4 vCPUs (Intel Xeon)."]}}